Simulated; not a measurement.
{"material": "amorphous Nd₀.₆Hf₀.₄O₁.₇ on GaN", "family": "amorphous insulators on GaN and silicon carbide", "design": {"channel": "GaN", "host": "Nd", "guest": "Hf", "share": 0.4, "nitrogen": 0}, "what": "one periodic stack of amorphous Nd₀.₆Hf₀.₄O₁.₇ and GaN(0001), with two interfaces", "formula": "Ga120Hf15Nd22H18N120O72", "method": "Quenched from the melt with the learned potential PET-MAD, and partly relaxed in r²SCAN (our DFT code) with the channel's inner planes held. The barriers use this stack's line-up, HSE06 edges for the channel, and dielectric-dependent PBE0 edges for the vibrating glass. The channel is two mirrored halves, whose backs are capped with hydrogen and face each other across a gap.", "check_against_measurements": {"summary": "Barriers for holes were compared with 18 photoemission values from three groups, mostly of simple oxides on GaN. A change of insulator within one group's values was 0.63 eV off, against 1.03 eV for predicting no change, but among the metal oxides alone it was hardly better than predicting no change. Barriers for electrons failed the same check (1.6 eV off, no better than no change), and oxynitrides, the interface's own dipole and the other properties are unchecked.", "properties": {"barrier for holes": {"bar": "missed, with an error in a change of 0.63 eV, where 0.5 was allowed and predicting no change gives 1.03", "least_change_taken_as_resolved": "0.65 eV"}}, "failed": {"barrier for electrons": "an error in a change of 1.63 eV, against a bar of 0.50 and 1.60 for predicting no change"}}, "known_limit": "Against 12 measured cases on GaN and SiC, ten of this method's conduction edges were within about 0.8 eV, as often high as low. MgO's was about 3 eV too low, and that of an oxide of Al and Ti 1.5 eV too high. So a change in the barrier for electrons between insulators was no better than predicting none. Where our DFT code holds a lanthanide's 4f shell in the core, it uses pslibrary's PAW files with an added f projector. That projector was set by agreement with VASP, so a repeat in VASP isn't wholly independent.", "caveats": ["The learned potential treated Nd as La. DFT has Nd with its 4f shell in the core, so the edges leave out any 4f levels.", "By our own rule, a cell is partly crystallised if its cations' strongest Bragg peak is over half a perfect crystal's. Glassy ones have 0.15 to 0.4 of it, and some lie between.", "The hybrid's gaps of these glasses can miss those of real films by about 2 eV either way. Silica's is 9.9 eV against a measured 8.9 (Afanas'ev and Stesmans, 2000), and MgO's barriers on GaN are 2.3 eV for holes and 0.1 for electrons, against a measured 1.2 and 2.8 (Supardan and colleagues, 2019)."], "quench_ps": 13.8, "partly_crystallised": false, "strongest_bragg_peak_of_the_cations": 0.426, "barriers_ev": {"electrons": 1.346, "holes": 1.212}, "r2scan_gap_at_one_k_point_ev": 2.385, "largest_force_left_ev_angstrom": 0.717, "structure_from_learned_potential": {"lattice_angstrom": [[9.567, 5.524, 0.0], [-9.567, 5.524, 0.0], [0.0, 0.0, 46.406]], "sites_fractional": [["Ga", 0.0057, 0.5043, 0.6055], ["Ga", 0.1662, 0.836, 0.6056], ["Ga", 0.9961, 0.9986, 0.6018], ["Ga", 0.1581, 0.3303, 0.6016], ["Ga", 0.3339, 0.6647, 0.6047], ["Ga", 0.3281, 0.1667, 0.6041], ["Ga", 0.5025, 0.5008, 0.6068], ["Ga", 0.6633, 0.8408, 0.6067], ["Ga", 0.4943, 0.9994, 0.6053], ["Ga", 0.6664, 0.3343, 0.6027], ["Ga", 0.8316, 0.6691, 0.6029], ["Ga", 0.8282, 0.1709, 0.6035], ["N", 0.1689, 0.6708, 0.5914], ["N", 0.3305, 0.0013, 0.5908], ["N", 0.1626, 0.1654, 0.5895], ["N", 0.3326, 0.4962, 0.5913], ["N", 0.4971, 0.8343, 0.5911], ["N", 0.498, 0.3335, 0.5912], ["N", 0.6641, 0.6717, 0.592], ["N", 0.8307, 0.0033, 0.5907], ["N", 0.6605, 0.165, 0.5904], ["N", 0.8358, 0.5027, 0.5908], ["N", 0.9997, 0.8336, 0.5904], ["N", 0.9941, 0.3363, 0.5896], ["Ga", 0.1671, 0.6673, 0.5491], ["Ga", 0.3332, 0.9999, 0.5488], ["Ga", 0.1667, 0.1665, 0.5478], ["Ga", 0.3342, 0.5, 0.5489], ["Ga", 0.4999, 0.8336, 0.549], ["Ga", 0.4995, 0.3337, 0.5488], ["Ga", 0.6656, 0.6674, 0.5493], ["Ga", 0.8322, 1.0, 0.5485], ["Ga", 0.6654, 0.1659, 0.5483], ["Ga", 0.8344, 0.5003, 0.5486], ["Ga", 0.0006, 0.8331, 0.5482], ["Ga", 0.9987, 0.334, 0.5479], ["N", 0.0, 0.5, 0.5349], ["N", 0.1667, 0.8333, 0.5349], ["N", 0.0, 0.0, 0.5349], ["N", 0.1667, 0.3333, 0.5349], ["N", 0.3333, 0.6667, 0.5349], ["N", 0.3333, 0.1667, 0.5349], ["N", 0.5, 0.5, 0.5349], ["N", 0.6667, 0.8333, 0.5349], ["N", 0.5, 0.0, 0.5349], ["N", 0.6667, 0.3333, 0.5349], ["N", 0.8333, 0.6667, 0.5349], ["N", 0.8333, 0.1667, 0.5349], ["Ga", 0.0, 0.5, 0.4927], ["Ga", 0.1667, 0.8333, 0.4927], ["Ga", 0.0, 0.0, 0.4927], ["Ga", 0.1667, 0.3333, 0.4927], ["Ga", 0.3333, 0.6667, 0.4927], ["Ga", 0.3333, 0.1667, 0.4927], ["Ga", 0.5, 0.5, 0.4927], ["Ga", 0.6667, 0.8333, 0.4927], ["Ga", 0.5, 0.0, 0.4927], ["Ga", 0.6667, 0.3333, 0.4927], ["Ga", 0.8333, 0.6667, 0.4927], ["Ga", 0.8333, 0.1667, 0.4927], ["N", 0.1667, 0.6667, 0.4789], ["N", 0.3333, 1.0, 0.4789], ["N", 0.1667, 0.1667, 0.4789], ["N", 0.3333, 0.5, 0.4789], ["N", 0.5, 0.8333, 0.4789], ["N", 0.5, 0.3333, 0.4789], ["N", 0.6667, 0.6667, 0.4789], ["N", 0.8333, 1.0, 0.4789], ["N", 0.6667, 0.1667, 0.4789], ["N", 0.8333, 0.5, 0.4789], ["N", 0.0, 0.8333, 0.4789], ["N", 1.0, 0.3333, 0.4789], ["Ga", 0.1667, 0.6667, 0.4367], ["Ga", 0.3333, 1.0, 0.4367], ["Ga", 0.1667, 0.1667, 0.4367], ["Ga", 0.3333, 0.5, 0.4367], ["Ga", 0.5, 0.8333, 0.4367], ["Ga", 0.5, 0.3333, 0.4367], ["Ga", 0.6667, 0.6667, 0.4367], ["Ga", 0.8333, 1.0, 0.4367], ["Ga", 0.6667, 0.1667, 0.4367], ["Ga", 0.8333, 0.5, 0.4367], ["Ga", 0.0, 0.8333, 0.4367], ["Ga", 1.0, 0.3333, 0.4367], ["N", 0.0, 0.5, 0.4229], ["N", 0.1667, 0.8333, 0.4229], ["N", 0.0, 0.0, 0.4229], ["N", 0.1667, 0.3333, 0.4229], ["N", 0.3333, 0.6667, 0.4229], ["N", 0.3333, 0.1667, 0.4229], ["N", 0.5, 0.5, 0.4229], ["N", 0.6667, 0.8333, 0.4229], ["N", 0.5, 0.0, 0.4229], ["N", 0.6667, 0.3333, 0.4229], ["N", 0.8333, 0.6667, 0.4229], ["N", 0.8333, 0.1667, 0.4229], ["Ga", 0.0, 0.5, 0.3807], ["Ga", 0.1667, 0.8333, 0.3807], ["Ga", 0.0, 0.0, 0.3807], ["Ga", 0.1667, 0.3333, 0.3807], ["Ga", 0.3333, 0.6667, 0.3807], ["Ga", 0.3333, 0.1667, 0.3807], ["Ga", 0.5, 0.5, 0.3807], ["Ga", 0.6667, 0.8333, 0.3807], ["Ga", 0.5, 0.0, 0.3807], ["Ga", 0.6667, 0.3333, 0.3807], ["Ga", 0.8333, 0.6667, 0.3807], ["Ga", 0.8333, 0.1667, 0.3807], ["N", 0.1667, 0.6667, 0.367], ["N", 0.3333, 1.0, 0.367], ["N", 0.1667, 0.1667, 0.367], ["N", 0.3333, 0.5, 0.367], ["N", 0.5, 0.8333, 0.367], ["N", 0.5, 0.3333, 0.367], ["N", 0.6667, 0.6667, 0.367], ["N", 0.8333, 1.0, 0.367], ["N", 0.6667, 0.1667, 0.367], ["N", 0.8333, 0.5, 0.367], ["N", 0.0, 0.8333, 0.367], ["N", 1.0, 0.3333, 0.367], ["H", 0.3333, 1.0, 0.345], ["H", 0.1667, 0.1667, 0.345], ["H", 0.3333, 0.5, 0.345], ["H", 0.5, 0.8333, 0.345], ["H", 0.6667, 0.6667, 0.345], ["H", 0.6667, 0.1667, 0.345], ["H", 0.8333, 0.5, 0.345], ["H", 0.0, 0.8333, 0.345], ["H", 1.0, 0.3333, 0.345], ["Ga", 0.0035, 0.49, 0.0043], ["Ga", 0.1696, 0.8232, 0.9995], ["Ga", 0.9987, 0.9943, 0.9973], ["Ga", 0.1736, 0.3306, 0.9998], ["Ga", 0.3358, 0.6605, 0.9987], ["Ga", 0.3352, 0.1627, 0.9992], ["Ga", 0.5059, 0.4953, 0.0001], ["Ga", 0.6634, 0.8328, 0.0005], ["Ga", 0.4978, 0.9988, 0.9995], ["Ga", 0.6711, 0.3302, 0.0008], ["Ga", 0.8403, 0.6668, 0.0038], ["Ga", 0.83, 0.1577, 0.9994], ["N", 0.1706, 0.6602, 0.0143], ["N", 0.3309, 0.9946, 0.0135], ["N", 0.1669, 0.1609, 0.0125], ["N", 0.3389, 0.4973, 0.0137], ["N", 0.4961, 0.8303, 0.0136], ["N", 0.5028, 0.3282, 0.0137], ["N", 0.6695, 0.6663, 0.0134], ["N", 0.8343, 0.9945, 0.0135], ["N", 0.6674, 0.163, 0.0139], ["N", 0.8363, 0.4964, 0.0153], ["N", 0.0082, 0.8345, 0.0139], ["N", 0.0013, 0.3202, 0.0144], ["Ga", 0.1683, 0.6671, 0.0563], ["Ga", 0.3331, 0.9995, 0.0556], ["Ga", 0.1664, 0.1655, 0.0551], ["Ga", 0.3338, 0.5, 0.0558], ["Ga", 0.4991, 0.833, 0.0557], ["Ga", 0.5, 0.3324, 0.0559], ["Ga", 0.6664, 0.6669, 0.056], ["Ga", 0.8342, 0.9996, 0.0556], ["Ga", 0.6669, 0.1659, 0.0559], ["Ga", 0.8331, 0.499, 0.057], ["Ga", 0.0025, 0.8353, 0.0559], ["Ga", 0.0001, 0.3301, 0.0563], ["N", 0.0, 0.5, 0.0698], ["N", 0.1667, 0.8333, 0.0698], ["N", 0.0, 0.0, 0.0698], ["N", 0.1667, 0.3333, 0.0698], ["N", 0.3333, 0.6667, 0.0698], ["N", 0.3333, 0.1667, 0.0698], ["N", 0.5, 0.5, 0.0698], ["N", 0.6667, 0.8333, 0.0698], ["N", 0.5, 0.0, 0.0698], ["N", 0.6667, 0.3333, 0.0698], ["N", 0.8333, 0.6667, 0.0698], ["N", 0.8333, 0.1667, 0.0698], ["Ga", 0.0, 0.5, 0.1119], ["Ga", 0.1667, 0.8333, 0.1119], ["Ga", 0.0, 0.0, 0.1119], ["Ga", 0.1667, 0.3333, 0.1119], ["Ga", 0.3333, 0.6667, 0.1119], ["Ga", 0.3333, 0.1667, 0.1119], ["Ga", 0.5, 0.5, 0.1119], ["Ga", 0.6667, 0.8333, 0.1119], ["Ga", 0.5, 0.0, 0.1119], ["Ga", 0.6667, 0.3333, 0.1119], ["Ga", 0.8333, 0.6667, 0.1119], ["Ga", 0.8333, 0.1667, 0.1119], ["N", 0.1667, 0.6667, 0.1257], ["N", 0.3333, 1.0, 0.1257], ["N", 0.1667, 0.1667, 0.1257], ["N", 0.3333, 0.5, 0.1257], ["N", 0.5, 0.8333, 0.1257], ["N", 0.5, 0.3333, 0.1257], ["N", 0.6667, 0.6667, 0.1257], ["N", 0.8333, 1.0, 0.1257], ["N", 0.6667, 0.1667, 0.1257], ["N", 0.8333, 0.5, 0.1257], ["N", 0.0, 0.8333, 0.1257], ["N", 1.0, 0.3333, 0.1257], ["Ga", 0.1667, 0.6667, 0.1679], ["Ga", 0.3333, 1.0, 0.1679], ["Ga", 0.1667, 0.1667, 0.1679], ["Ga", 0.3333, 0.5, 0.1679], ["Ga", 0.5, 0.8333, 0.1679], ["Ga", 0.5, 0.3333, 0.1679], ["Ga", 0.6667, 0.6667, 0.1679], ["Ga", 0.8333, 1.0, 0.1679], ["Ga", 0.6667, 0.1667, 0.1679], ["Ga", 0.8333, 0.5, 0.1679], ["Ga", 0.0, 0.8333, 0.1679], ["Ga", 1.0, 0.3333, 0.1679], ["N", 0.0, 0.5, 0.1817], ["N", 0.1667, 0.8333, 0.1817], ["N", 0.0, 0.0, 0.1817], ["N", 0.1667, 0.3333, 0.1817], ["N", 0.3333, 0.6667, 0.1817], ["N", 0.3333, 0.1667, 0.1817], ["N", 0.5, 0.5, 0.1817], ["N", 0.6667, 0.8333, 0.1817], ["N", 0.5, 0.0, 0.1817], ["N", 0.6667, 0.3333, 0.1817], ["N", 0.8333, 0.6667, 0.1817], ["N", 0.8333, 0.1667, 0.1817], ["Ga", 0.0, 0.5, 0.2239], ["Ga", 0.1667, 0.8333, 0.2239], ["Ga", 0.0, 0.0, 0.2239], ["Ga", 0.1667, 0.3333, 0.2239], ["Ga", 0.3333, 0.6667, 0.2239], ["Ga", 0.3333, 0.1667, 0.2239], ["Ga", 0.5, 0.5, 0.2239], ["Ga", 0.6667, 0.8333, 0.2239], ["Ga", 0.5, 0.0, 0.2239], ["Ga", 0.6667, 0.3333, 0.2239], ["Ga", 0.8333, 0.6667, 0.2239], ["Ga", 0.8333, 0.1667, 0.2239], ["N", 0.1667, 0.6667, 0.2377], ["N", 0.3333, 1.0, 0.2377], ["N", 0.1667, 0.1667, 0.2377], ["N", 0.3333, 0.5, 0.2377], ["N", 0.5, 0.8333, 0.2377], ["N", 0.5, 0.3333, 0.2377], ["N", 0.6667, 0.6667, 0.2377], ["N", 0.8333, 1.0, 0.2377], ["N", 0.6667, 0.1667, 0.2377], ["N", 0.8333, 0.5, 0.2377], ["N", 0.0, 0.8333, 0.2377], ["N", 1.0, 0.3333, 0.2377], ["H", 0.3333, 1.0, 0.2596], ["H", 0.1667, 0.1667, 0.2596], ["H", 0.3333, 0.5, 0.2596], ["H", 0.5, 0.8333, 0.2596], ["H", 0.6667, 0.6667, 0.2596], ["H", 0.6667, 0.1667, 0.2596], ["H", 0.8333, 0.5, 0.2596], ["H", 0.0, 0.8333, 0.2596], ["H", 1.0, 0.3333, 0.2596], ["Nd", 0.7785, 0.9984, 0.7435], ["Hf", 0.9426, 0.8679, 0.8304], ["O", 0.988, 0.9755, 0.9573], ["O", 0.0365, 0.2745, 0.8828], ["O", 0.8066, 0.8021, 0.7946], ["O", 0.6699, 0.872, 0.646], ["Nd", 0.4974, 0.435, 0.805], ["O", 0.2939, 0.259, 0.7853], ["O", 0.7817, 0.5493, 0.9101], ["O", 0.1532, 0.6068, 0.7949], ["Hf", 0.3532, 0.7285, 0.806], ["O", 0.685, 0.348, 0.6427], ["O", 0.8167, 0.1714, 0.644], ["Nd", 0.753, 0.7729, 0.6766], ["O", 0.0335, 0.5479, 0.9151], ["O", 0.6994, 0.3537, 0.9606], ["O", 0.1307, 0.175, 0.6876], ["O", 0.535, 0.8816, 0.783], ["O", 0.7183, 0.4094, 0.8019], ["Nd", 0.4934, 0.277, 0.675], ["Nd", 0.3055, 0.446, 0.6689], ["O", 0.4232, 0.4014, 0.7101], ["Nd", 0.1477, 0.544, 0.7451], ["Nd", 0.3828, 0.9555, 0.8663], ["Hf", 0.2997, 0.0748, 0.799], ["O", 0.5688, 0.494, 0.7605], ["O", 0.3949, 0.1837, 0.8364], ["Hf", 0.9351, 0.5168, 0.8063], ["O", 0.2015, 0.7657, 0.7242], ["O", 0.3424, 0.1599, 0.9594], ["O", 0.9831, 0.0068, 0.7468], ["O", 0.307, 0.0611, 0.7], ["O", 0.9126, 0.3269, 0.8068], ["Nd", 0.2261, 0.1868, 0.8679], ["O", 0.7074, 0.1676, 0.7534], ["O", 0.3234, 0.585, 0.7081], ["O", 0.3676, 0.6016, 0.7681], ["O", 0.6474, 0.8442, 0.9609], ["Hf", 0.1565, 0.4742, 0.8645], ["O", 0.8705, 0.673, 0.9642], ["O", 0.1913, 0.8138, 0.8985], ["O", 0.5037, 0.6712, 0.8214], ["O", 0.1836, 0.8002, 0.9589], ["Hf", 0.373, 0.4915, 0.9346], ["Hf", 0.6447, 0.0507, 0.673], ["O", 0.4879, 0.9992, 0.6453], ["Hf", 0.6298, 0.9957, 0.9353], ["O", 0.106, 0.0441, 0.8171], ["Hf", 0.2442, 0.7072, 0.9274], ["Nd", 0.4231, 0.9912, 0.7376], ["O", 0.7744, 0.8695, 0.8482], ["O", 0.9985, 0.4637, 0.9654], ["O", 0.1118, 0.308, 0.6403], ["Nd", 0.7034, 0.3846, 0.7453], ["Nd", 0.0069, 0.802, 0.7421], ["O", 0.8166, 0.0414, 0.6928], ["Nd", 0.973, 0.6606, 0.8783], ["Hf", 0.6758, 0.8583, 0.8097], ["O", 0.9476, 0.6917, 0.8278], ["Nd", 0.3014, 0.7758, 0.6762], ["O", 0.6854, 0.1472, 0.9043], ["Hf", 0.1534, 0.997, 0.6702], ["Hf", 0.4774, 0.5794, 0.7354], ["O", 0.1959, 0.3465, 0.9596], ["Nd", 0.8021, 0.0896, 0.8706], ["Nd", 0.6662, 0.161, 0.8018], ["O", 0.9862, 0.9918, 0.6431], ["O", 0.9306, 0.5529, 0.7619], ["O", 0.2137, 0.9796, 0.7604], ["O", 0.0273, 0.918, 0.8717], ["O", 0.3029, 0.6856, 0.8497], ["O", 0.327, 0.9079, 0.8133], ["O", 0.3337, 0.644, 0.6439], ["O", 0.268, 0.5526, 0.9026], ["O", 0.8104, 0.139, 0.9591], ["Nd", 0.2087, 0.1868, 0.7361], ["O", 0.6222, 0.1898, 0.6968], ["O", 0.5094, 0.4896, 0.6467], ["Nd", 0.1735, 0.98, 0.9332], ["O", 0.8186, 0.0579, 0.7984], ["O", 0.3041, 0.1616, 0.6437], ["O", 0.4987, 0.0171, 0.9602], ["O", 0.5178, 0.4904, 0.9603], ["Nd", 0.0041, 0.2991, 0.9343], ["Nd", 0.5169, 0.2826, 0.9265], ["O", 0.5934, 0.9666, 0.8435], ["O", 0.4798, 0.1673, 0.775], ["O", 0.4423, 0.8471, 0.9094], ["O", 0.6538, 0.745, 0.7235], ["O", 0.5466, 0.6157, 0.9098], ["O", 0.5135, 0.9061, 0.7013], ["O", 0.1716, 0.8563, 0.6458], ["O", 0.3344, 0.3319, 0.9083], ["O", 0.9897, 0.8583, 0.6944], ["O", 0.0939, 0.3104, 0.7507], ["Hf", 0.8707, 0.5176, 0.9448], ["O", 0.791, 0.5151, 0.7009], ["Nd", 0.0625, 0.2397, 0.7973], ["Nd", 0.7567, 0.7596, 0.9335], ["Nd", 0.5199, 0.7326, 0.8747], ["O", 0.7259, 0.9218, 0.9045], ["O", 0.016, 0.5223, 0.6459], ["O", 0.3335, 0.6398, 0.9583], ["O", 0.3524, 0.1032, 0.8967], ["Hf", 0.845, 0.5093, 0.661], ["Hf", 0.9691, 0.1415, 0.6625], ["O", 0.8336, 0.6637, 0.6432], ["O", 0.0008, 0.4993, 0.8509], ["O", 0.2308, 0.3821, 0.839]]}, "structure_after_r2scan": {"lattice_angstrom": [[9.567, 5.524, 0.0], [-9.567, 5.524, 0.0], [0.0, 0.0, 46.406]], "sites_fractional": [["Ga", 0.0039, 0.5035, 0.6064], ["Ga", 0.1666, 0.8358, 0.6069], ["Ga", 0.9966, 0.9994, 0.6026], ["Ga", 0.1587, 0.3318, 0.6022], ["Ga", 0.3327, 0.6642, 0.6055], ["Ga", 0.3296, 0.1675, 0.6046], ["Ga", 0.4999, 0.4992, 0.6072], ["Ga", 0.663, 0.8386, 0.6074], ["Ga", 0.4942, 0.9975, 0.6057], ["Ga", 0.665, 0.3339, 0.6029], ["Ga", 0.8308, 0.6695, 0.6033], ["Ga", 0.8285, 0.1704, 0.6041], ["N", 0.1676, 0.6703, 0.592], ["N", 0.3305, 0.0007, 0.5914], ["N", 0.1631, 0.166, 0.59], ["N", 0.3321, 0.497, 0.5913], ["N", 0.4971, 0.8331, 0.5914], ["N", 0.4977, 0.3337, 0.591], ["N", 0.6629, 0.67, 0.5921], ["N", 0.8308, 0.0028, 0.5911], ["N", 0.6605, 0.1646, 0.5908], ["N", 0.8348, 0.5029, 0.5911], ["N", 0.0005, 0.8343, 0.5911], ["N", 0.9938, 0.3363, 0.59], ["Ga", 0.1669, 0.6674, 0.5495], ["Ga", 0.3331, 0.9998, 0.5492], ["Ga", 0.1667, 0.1667, 0.5482], ["Ga", 0.3341, 0.5002, 0.5491], ["Ga", 0.4999, 0.8333, 0.5494], ["Ga", 0.4993, 0.3338, 0.5489], ["Ga", 0.6653, 0.6672, 0.5495], ["Ga", 0.8322, 0.9999, 0.5489], ["Ga", 0.6654, 0.1658, 0.5487], ["Ga", 0.8345, 0.5005, 0.5489], ["Ga", 0.0009, 0.8333, 0.5487], ["Ga", 0.9987, 0.3341, 0.5483], ["N", 0.0, 0.5, 0.5349], ["N", 0.1667, 0.8333, 0.5349], ["N", 0.0, 0.0, 0.5349], ["N", 0.1667, 0.3333, 0.5349], ["N", 0.3333, 0.6667, 0.5349], ["N", 0.3333, 0.1667, 0.5349], ["N", 0.5, 0.5, 0.5349], ["N", 0.6667, 0.8333, 0.5349], ["N", 0.5, 0.0, 0.5349], ["N", 0.6667, 0.3333, 0.5349], ["N", 0.8333, 0.6667, 0.5349], ["N", 0.8333, 0.1667, 0.5349], ["Ga", 0.0, 0.5, 0.4927], ["Ga", 0.1667, 0.8333, 0.4927], ["Ga", 0.0, 0.0, 0.4927], ["Ga", 0.1667, 0.3333, 0.4927], ["Ga", 0.3333, 0.6667, 0.4927], ["Ga", 0.3333, 0.1667, 0.4927], ["Ga", 0.5, 0.5, 0.4927], ["Ga", 0.6667, 0.8333, 0.4927], ["Ga", 0.5, 0.0, 0.4927], ["Ga", 0.6667, 0.3333, 0.4927], ["Ga", 0.8333, 0.6667, 0.4927], ["Ga", 0.8333, 0.1667, 0.4927], ["N", 0.1667, 0.6667, 0.4789], ["N", 0.3333, 1.0, 0.4789], ["N", 0.1667, 0.1667, 0.4789], ["N", 0.3333, 0.5, 0.4789], ["N", 0.5, 0.8333, 0.4789], ["N", 0.5, 0.3333, 0.4789], ["N", 0.6667, 0.6667, 0.4789], ["N", 0.8333, 1.0, 0.4789], ["N", 0.6667, 0.1667, 0.4789], ["N", 0.8333, 0.5, 0.4789], ["N", 0.0, 0.8333, 0.4789], ["N", 1.0, 0.3333, 0.4789], ["Ga", 0.1667, 0.6667, 0.4367], ["Ga", 0.3333, 1.0, 0.4367], ["Ga", 0.1667, 0.1667, 0.4367], ["Ga", 0.3333, 0.5, 0.4367], ["Ga", 0.5, 0.8333, 0.4367], ["Ga", 0.5, 0.3333, 0.4367], ["Ga", 0.6667, 0.6667, 0.4367], ["Ga", 0.8333, 1.0, 0.4367], ["Ga", 0.6667, 0.1667, 0.4367], ["Ga", 0.8333, 0.5, 0.4367], ["Ga", 0.0, 0.8333, 0.4367], ["Ga", 1.0, 0.3333, 0.4367], ["N", 0.0, 0.5, 0.4229], ["N", 0.1667, 0.8333, 0.4229], ["N", 0.0, 0.0, 0.4229], ["N", 0.1667, 0.3333, 0.4229], ["N", 0.3333, 0.6667, 0.4229], ["N", 0.3333, 0.1667, 0.4229], ["N", 0.5, 0.5, 0.4229], ["N", 0.6667, 0.8333, 0.4229], ["N", 0.5, 0.0, 0.4229], ["N", 0.6667, 0.3333, 0.4229], ["N", 0.8333, 0.6667, 0.4229], ["N", 0.8333, 0.1667, 0.4229], ["Ga", 0.0, 0.5, 0.3807], ["Ga", 0.1667, 0.8333, 0.3807], ["Ga", 0.0, 0.0, 0.3807], ["Ga", 0.1667, 0.3333, 0.3807], ["Ga", 0.3333, 0.6667, 0.3807], ["Ga", 0.3333, 0.1667, 0.3807], ["Ga", 0.5, 0.5, 0.3807], ["Ga", 0.6667, 0.8333, 0.3807], ["Ga", 0.5, 0.0, 0.3807], ["Ga", 0.6667, 0.3333, 0.3807], ["Ga", 0.8333, 0.6667, 0.3807], ["Ga", 0.8333, 0.1667, 0.3807], ["N", 0.1667, 0.6667, 0.367], ["N", 0.3333, 1.0, 0.367], ["N", 0.1667, 0.1667, 0.367], ["N", 0.3333, 0.5, 0.367], ["N", 0.5, 0.8333, 0.367], ["N", 0.5, 0.3333, 0.367], ["N", 0.6667, 0.6667, 0.367], ["N", 0.8333, 1.0, 0.367], ["N", 0.6667, 0.1667, 0.367], ["N", 0.8333, 0.5, 0.367], ["N", 0.0, 0.8333, 0.367], ["N", 1.0, 0.3333, 0.367], ["H", 0.3333, 1.0, 0.345], ["H", 0.1667, 0.1667, 0.345], ["H", 0.3333, 0.5, 0.345], ["H", 0.5, 0.8333, 0.345], ["H", 0.6667, 0.6667, 0.345], ["H", 0.6667, 0.1667, 0.345], ["H", 0.8333, 0.5, 0.345], ["H", 0.0, 0.8333, 0.345], ["H", 1.0, 0.3333, 0.345], ["Ga", 0.0017, 0.4934, 0.0031], ["Ga", 0.1692, 0.8263, 0.9982], ["Ga", 0.9976, 0.9945, 0.9961], ["Ga", 0.1705, 0.3326, 0.9979], ["Ga", 0.3351, 0.6632, 0.9983], ["Ga", 0.3302, 0.1607, 0.9993], ["Ga", 0.5022, 0.4943, 0.9998], ["Ga", 0.6638, 0.8352, 0.0003], ["Ga", 0.5001, 0.003, 0.9985], ["Ga", 0.6715, 0.3328, 0.9996], ["Ga", 0.8385, 0.6678, 0.0034], ["Ga", 0.8338, 0.1616, 0.9999], ["N", 0.1697, 0.6631, 0.0136], ["N", 0.3315, 0.9953, 0.0131], ["N", 0.1641, 0.1631, 0.012], ["N", 0.3366, 0.4984, 0.0131], ["N", 0.4963, 0.8332, 0.0132], ["N", 0.501, 0.3271, 0.0132], ["N", 0.6669, 0.6663, 0.013], ["N", 0.8353, 0.9961, 0.0136], ["N", 0.6694, 0.1666, 0.0136], ["N", 0.8346, 0.4978, 0.0151], ["N", 0.0078, 0.8355, 0.0134], ["N", 0.0025, 0.3261, 0.0141], ["Ga", 0.168, 0.6674, 0.0557], ["Ga", 0.3332, 0.9992, 0.0553], ["Ga", 0.1656, 0.166, 0.0547], ["Ga", 0.3332, 0.4998, 0.0553], ["Ga", 0.4989, 0.8335, 0.0554], ["Ga", 0.5001, 0.3321, 0.0555], ["Ga", 0.666, 0.6668, 0.0558], ["Ga", 0.8345, 0.9997, 0.0555], ["Ga", 0.667, 0.1666, 0.0556], ["Ga", 0.8329, 0.499, 0.0567], ["Ga", 0.0027, 0.8356, 0.0555], ["Ga", 0.0006, 0.3313, 0.0559], ["N", 0.0, 0.5, 0.0698], ["N", 0.1667, 0.8333, 0.0698], ["N", 0.0, 0.0, 0.0698], ["N", 0.1667, 0.3333, 0.0698], ["N", 0.3333, 0.6667, 0.0698], ["N", 0.3333, 0.1667, 0.0698], ["N", 0.5, 0.5, 0.0698], ["N", 0.6667, 0.8333, 0.0698], ["N", 0.5, 0.0, 0.0698], ["N", 0.6667, 0.3333, 0.0698], ["N", 0.8333, 0.6667, 0.0698], ["N", 0.8333, 0.1667, 0.0698], ["Ga", 0.0, 0.5, 0.1119], ["Ga", 0.1667, 0.8333, 0.1119], ["Ga", 0.0, 0.0, 0.1119], ["Ga", 0.1667, 0.3333, 0.1119], ["Ga", 0.3333, 0.6667, 0.1119], ["Ga", 0.3333, 0.1667, 0.1119], ["Ga", 0.5, 0.5, 0.1119], ["Ga", 0.6667, 0.8333, 0.1119], ["Ga", 0.5, 0.0, 0.1119], ["Ga", 0.6667, 0.3333, 0.1119], ["Ga", 0.8333, 0.6667, 0.1119], ["Ga", 0.8333, 0.1667, 0.1119], ["N", 0.1667, 0.6667, 0.1257], ["N", 0.3333, 1.0, 0.1257], ["N", 0.1667, 0.1667, 0.1257], ["N", 0.3333, 0.5, 0.1257], ["N", 0.5, 0.8333, 0.1257], ["N", 0.5, 0.3333, 0.1257], ["N", 0.6667, 0.6667, 0.1257], ["N", 0.8333, 1.0, 0.1257], ["N", 0.6667, 0.1667, 0.1257], ["N", 0.8333, 0.5, 0.1257], ["N", 0.0, 0.8333, 0.1257], ["N", 1.0, 0.3333, 0.1257], ["Ga", 0.1667, 0.6667, 0.1679], ["Ga", 0.3333, 1.0, 0.1679], ["Ga", 0.1667, 0.1667, 0.1679], ["Ga", 0.3333, 0.5, 0.1679], ["Ga", 0.5, 0.8333, 0.1679], ["Ga", 0.5, 0.3333, 0.1679], ["Ga", 0.6667, 0.6667, 0.1679], ["Ga", 0.8333, 1.0, 0.1679], ["Ga", 0.6667, 0.1667, 0.1679], ["Ga", 0.8333, 0.5, 0.1679], ["Ga", 0.0, 0.8333, 0.1679], ["Ga", 1.0, 0.3333, 0.1679], ["N", 0.0, 0.5, 0.1817], ["N", 0.1667, 0.8333, 0.1817], ["N", 0.0, 0.0, 0.1817], ["N", 0.1667, 0.3333, 0.1817], ["N", 0.3333, 0.6667, 0.1817], ["N", 0.3333, 0.1667, 0.1817], ["N", 0.5, 0.5, 0.1817], ["N", 0.6667, 0.8333, 0.1817], ["N", 0.5, 0.0, 0.1817], ["N", 0.6667, 0.3333, 0.1817], ["N", 0.8333, 0.6667, 0.1817], ["N", 0.8333, 0.1667, 0.1817], ["Ga", 0.0, 0.5, 0.2239], ["Ga", 0.1667, 0.8333, 0.2239], ["Ga", 0.0, 0.0, 0.2239], ["Ga", 0.1667, 0.3333, 0.2239], ["Ga", 0.3333, 0.6667, 0.2239], ["Ga", 0.3333, 0.1667, 0.2239], ["Ga", 0.5, 0.5, 0.2239], ["Ga", 0.6667, 0.8333, 0.2239], ["Ga", 0.5, 0.0, 0.2239], ["Ga", 0.6667, 0.3333, 0.2239], ["Ga", 0.8333, 0.6667, 0.2239], ["Ga", 0.8333, 0.1667, 0.2239], ["N", 0.1667, 0.6667, 0.2377], ["N", 0.3333, 1.0, 0.2377], ["N", 0.1667, 0.1667, 0.2377], ["N", 0.3333, 0.5, 0.2377], ["N", 0.5, 0.8333, 0.2377], ["N", 0.5, 0.3333, 0.2377], ["N", 0.6667, 0.6667, 0.2377], ["N", 0.8333, 1.0, 0.2377], ["N", 0.6667, 0.1667, 0.2377], ["N", 0.8333, 0.5, 0.2377], ["N", 0.0, 0.8333, 0.2377], ["N", 1.0, 0.3333, 0.2377], ["H", 0.3333, 1.0, 0.2596], ["H", 0.1667, 0.1667, 0.2596], ["H", 0.3333, 0.5, 0.2596], ["H", 0.5, 0.8333, 0.2596], ["H", 0.6667, 0.6667, 0.2596], ["H", 0.6667, 0.1667, 0.2596], ["H", 0.8333, 0.5, 0.2596], ["H", 0.0, 0.8333, 0.2596], ["H", 1.0, 0.3333, 0.2596], ["Nd", 0.775, 0.9815, 0.7426], ["Hf", 0.9556, 0.889, 0.8308], ["O", 0.9835, 0.9661, 0.9563], ["O", 0.0513, 0.2846, 0.8806], ["O", 0.8238, 0.8416, 0.794], ["O", 0.6723, 0.8664, 0.6466], ["Nd", 0.463, 0.4553, 0.809], ["O", 0.2998, 0.2739, 0.783], ["O", 0.8044, 0.5925, 0.9078], ["O", 0.1689, 0.6621, 0.7928], ["Hf", 0.3658, 0.7617, 0.8063], ["O", 0.6785, 0.3491, 0.6429], ["O", 0.8189, 0.1706, 0.6446], ["Nd", 0.7672, 0.7833, 0.6781], ["O", 0.0315, 0.5475, 0.9129], ["O", 0.6954, 0.3619, 0.9589], ["O", 0.1407, 0.189, 0.6876], ["O", 0.5581, 0.9128, 0.7861], ["O", 0.7422, 0.4263, 0.8004], ["Nd", 0.4975, 0.2906, 0.6765], ["Nd", 0.3036, 0.4516, 0.6703], ["O", 0.4292, 0.4123, 0.7108], ["Nd", 0.1566, 0.5641, 0.7471], ["Nd", 0.3858, 0.959, 0.8671], ["Hf", 0.3266, 0.1091, 0.7984], ["O", 0.5615, 0.5209, 0.7643], ["O", 0.4107, 0.2407, 0.834], ["Hf", 0.9525, 0.5414, 0.804], ["O", 0.2047, 0.778, 0.7223], ["O", 0.3207, 0.1451, 0.9596], ["O", 0.0004, 0.0596, 0.753], ["O", 0.3172, 0.0796, 0.7005], ["O", 0.9511, 0.3655, 0.7933], ["Nd", 0.2319, 0.1986, 0.8667], ["O", 0.7107, 0.1439, 0.7512], ["O", 0.3209, 0.5975, 0.7076], ["O", 0.3787, 0.643, 0.7681], ["O", 0.6528, 0.853, 0.961], ["Hf", 0.1642, 0.4839, 0.8621], ["O", 0.8598, 0.6702, 0.9639], ["O", 0.1883, 0.8179, 0.8972], ["O", 0.5084, 0.6886, 0.823], ["O", 0.1832, 0.8095, 0.9572], ["Hf", 0.369, 0.497, 0.9334], ["Hf", 0.6467, 0.0496, 0.6734], ["O", 0.489, 0.9889, 0.6457], ["Hf", 0.6519, 0.0118, 0.9358], ["O", 0.1264, 0.0624, 0.8177], ["Hf", 0.248, 0.716, 0.9262], ["Nd", 0.4575, 0.0293, 0.7356], ["O", 0.7759, 0.8609, 0.8505], ["O", 0.9922, 0.4748, 0.964], ["O", 0.1156, 0.3135, 0.6409], ["Nd", 0.6977, 0.4344, 0.7504], ["Nd", 0.0444, 0.8266, 0.7426], ["O", 0.8198, 0.0368, 0.6932], ["Nd", 0.9827, 0.666, 0.8759], ["Hf", 0.6853, 0.8772, 0.8129], ["O", 0.9622, 0.7157, 0.8275], ["Nd", 0.3117, 0.7819, 0.6777], ["O", 0.7465, 0.1767, 0.9071], ["Hf", 0.1639, 0.0063, 0.6707], ["Hf", 0.47, 0.5909, 0.7356], ["O", 0.1836, 0.3513, 0.9578], ["Nd", 0.8191, 0.0899, 0.8699], ["Nd", 0.7008, 0.189, 0.7971], ["O", 0.9931, 0.9978, 0.644], ["O", 0.9371, 0.5932, 0.7601], ["O", 0.242, 0.0084, 0.7602], ["O", 0.0425, 0.9499, 0.8725], ["O", 0.3046, 0.7029, 0.8493], ["O", 0.3521, 0.9461, 0.8158], ["O", 0.3267, 0.6412, 0.6445], ["O", 0.2731, 0.5649, 0.9007], ["O", 0.8258, 0.1477, 0.9601], ["Nd", 0.2261, 0.2041, 0.7349], ["O", 0.6133, 0.184, 0.6963], ["O", 0.498, 0.4826, 0.6469], ["Nd", 0.163, 0.9769, 0.9297], ["O", 0.8371, 0.086, 0.8116], ["O", 0.3121, 0.1645, 0.6442], ["O", 0.5155, 0.0347, 0.9593], ["O", 0.4994, 0.4744, 0.9601], ["Nd", 0.995, 0.3148, 0.9309], ["Nd", 0.4923, 0.2772, 0.9301], ["O", 0.5966, 0.9699, 0.8486], ["O", 0.5089, 0.1992, 0.7731], ["O", 0.4449, 0.8608, 0.9088], ["O", 0.652, 0.7458, 0.7225], ["O", 0.5466, 0.6254, 0.9114], ["O", 0.5209, 0.9088, 0.7024], ["O", 0.1752, 0.8582, 0.6474], ["O", 0.3349, 0.3387, 0.9078], ["O", 0.9978, 0.8783, 0.6971], ["O", 0.1524, 0.3584, 0.7479], ["Hf", 0.8652, 0.5243, 0.9423], ["O", 0.7612, 0.5103, 0.6998], ["Nd", 0.0666, 0.2367, 0.7914], ["Nd", 0.7599, 0.7673, 0.9323], ["Nd", 0.5246, 0.7481, 0.8759], ["O", 0.7272, 0.9233, 0.9046], ["O", 0.0048, 0.5179, 0.6467], ["O", 0.3313, 0.6473, 0.9577], ["O", 0.3546, 0.1112, 0.8956], ["Hf", 0.8356, 0.5096, 0.6616], ["Hf", 0.9755, 0.1469, 0.6635], ["O", 0.8302, 0.667, 0.6437], ["O", 0.005, 0.5024, 0.8473], ["O", 0.2435, 0.4, 0.8355]]}, "definitions": "The barrier for holes is the channel's valence edge less the insulator's, and that for electrons is the insulator's conduction edge less the channel's. By our own rule, the glass's valence edge passes over one filled level for every 20 anions, which in oxides usually puts it 0.2 to 0.7 eV under the highest, and with nitrogen can put it further. Its conduction edge passes over up to as many empty levels that are spread over fewer than ten atoms.", "run_times": ["r²SCAN and HSE06 on the channel's crystal in our DFT code (4 atoms): 11 s on 16 vCPUs (Intel Xeon).", "melt, quench and vibrations of the glass with PET-MAD, 6 runs (100 atoms): 715 to 1,890 s each on 4 vCPUs (AMD EPYC, Intel Xeon).", "r²SCAN relaxation of the glass in our DFT code, 6 runs (100 atoms): 227 to 576 s each on 16 vCPUs (AMD EPYC, Intel Xeon).", "levels of the glass in our DFT code, once with HSE06 and twice with dielectric-dependent PBE0, 6 runs (100 atoms): 357 to 734 s each on 16 vCPUs (AMD EPYC, Intel Xeon).", "melt and quench of the insulator on the channel with PET-MAD, 10 runs (277 atoms): 622 to 1,623 s each on 16 vCPUs (AMD EPYC, Intel Xeon).", "r²SCAN relaxation of the stack in our DFT code, 10 runs (367 atoms): 626 to 1,255 s each on 16 vCPUs (AMD EPYC, Intel Xeon)."]}